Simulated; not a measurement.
{"formula": "KPb2MoF8", "space_group": "P2/m", "property": "band gap", "method": {"name": "HSE06, without phonons or spin–orbit coupling", "program": "dft", "known_error": "In our one test on a magnet of a 4d or 5d metal HSE06's gap was about 2 eV wider than the measured one, and in 44 magnetic insulators of 3d metals it missed by 0.7 eV on average."}, "notes": ["Whether the gap is direct is judged in the zone of the magnetic cell, which is twice as large as the crystal's primitive cell and folds its bands.", "Spin–orbit coupling, which is left out, may narrow this gap.", "In our tests on 186 insulators with lead, it took 0.3 eV off the gap in the median, and up to 1.4.", "Excitations within a partly filled d shell can absorb light far below this gap.", "An atomic sphere holds only a third to three quarters of a 4d or 5d ion's spin.", "The remaining notes are on the crystal's structure and ground state.", "The gap in r²SCAN+U may be too narrow, but a U on Mo or W can also open a gap in a crystal that is really a metal.", "r²SCAN+U can choose the wrong magnetic order, or give one to a crystal that really has none."], "values": {"band_gap_eV": 3.5, "gap_type": "indirect", "least_direct_gap_eV": 3.55, "band_gap_with_spin_orbit_eV": null, "sizes_of_the_largest_moments_within_atomic_spheres_μB": {"Mo": 1.76}}, "structure": {"cell": {"a": 4.369, "b": 7.922, "c": 5.699, "beta": 96.01}, "sites": [["K", "1a", 0, 0, 0], ["Pb", "2l", 0.5, 0.2511, 0.5], ["Mo", "1b", 0, 0.5, 0], ["F", "2m", 0.4796, 0, 0.7338], ["F", "2n", 0.4161, 0.5, 0.2108], ["F", "4o", 0.0522, 0.3002, 0.7641]], "relaxed_in": "r²SCAN+U (U = 2.7 eV on Mo)", "starting_structure": "a calculated one from the Alexandria database"}, "ground_state": {"method": "r²SCAN+U", "program": "dft", "energy_above_hull_meV_per_atom": 32, "band_gap_eV": 3.55, "band_gap_with_spin_orbit_eV": 3.25, "magnetic_order": "antiferromagnetic"}, "notes_on_the_results": {"notes": ["HSE06 with spin–orbit coupling isn't set up here for magnets. The change that the coupling makes in r²SCAN+U would leave a gap of 3.20 eV, but what it does to this partly filled shell there needn't hold in HSE06."]}, "run_times": {"this_property": ["HSE06 single point with band energies (24 atoms, 20 k-points, bands at 3 k-points, spin-polarised): 53 s on 16 vCPUs (Intel Xeon).", "PBEsol+U single point (24 atoms, 6 k-points, spin-polarised): 11 s on 4 vCPUs (Intel Xeon).", "HSE06 single point (24 atoms, 20 k-points, spin-polarised): 61 s on 16 vCPUs (Intel Xeon).", "Together these used 31 vCPU-minutes."]}}